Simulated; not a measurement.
{"formula": "Sr2Pt4Ga3Sb", "space_group": "P-4m2", "property": "plasma frequency and Fermi velocity", "method": {"name": "r²SCAN", "program": "The DFT code and BoltzTraP2 26.3.1", "known_error": "In our tests on 28 metals, its plasma frequencies missed the measured ones by 13% in the median and were mostly too high, most of all in the magnets Fe and FeSn, at 1.7 and 2.6 times the measured."}, "notes": ["BoltzTraP2 interpolated the bands from 654 irreducible k-points. The sums over the Fermi surface are at 300 K, without spin–orbit coupling. The plasma frequency is Drude's, unscreened. All electrons are taken to have one mean free path λ, which isn't calculated. Correlations that make electrons heavier are left out."], "structure": {"cell": {"a": 4.512, "c": 10.126}, "sites": [["Sr", "2g", 0, 0.5, 0.2406], ["Pt", "1a", 0, 0, 0], ["Pt", "1b", 0.5, 0.5, 0], ["Pt", "2g", 0, 0.5, 0.6341], ["Ga", "1c", 0.5, 0.5, 0.5], ["Ga", "2g", 0, 0.5, 0.8823], ["Sb", "1d", 0, 0, 0.5]], "relaxed_in": "r²SCAN", "starting_structure": "a calculated one from the Alexandria database"}, "values": {"plasma_frequency_eV": 4.22, "rms_fermi_velocity_1e5_m_per_s": 6.19, "resistivity_times_mean_free_path_1e-16_ohm_m2": 18.2, "lowest_plasma_frequency_eV": 2.43, "highest_plasma_frequency_eV": 4.88, "resistivity_times_mean_free_path_along_best_axis_1e-16_ohm_m2": 13.8, "resistivity_times_mean_free_path_along_worst_axis_1e-16_ohm_m2": 49.8}, "ground_state": {"method": "r²SCAN", "program": "dft", "energy_above_hull_meV_per_atom": 34, "magnetic_order": "none"}, "notes_on_the_results": {"notes": ["The plasma frequency is 4.88 eV in the ab plane and 2.43 along c, with a root mean square of 4.22. On their own k-mesh, these sums have 0.37 states per eV and atom at the Fermi level.", "The resistivity times λ is 13.8 × 10⁻¹⁶ Ω m² in the ab plane and 49.8 along c, with a harmonic mean of 18.2."]}, "run_times": {"this_property": ["r²SCAN single point with band energies (10 atoms, 216 k-points, bands at 50 k-points): 29 s on 4 vCPUs (AMD EPYC).", "r²SCAN single point with band energies, 6 runs (10 atoms, 216 k-points): from 10 s (bands at 105 k-points) to 39 s (bands at 320 k-points) on 16 vCPUs (AMD EPYC), summing to 3.1 min.", "BoltzTraP2, band interpolation and Boltzmann transport, 4 runs (10 atoms, 8 bands): from 5 s (50 irreducible k-points) to 9 s (654 irreducible k-points) on 4 vCPUs (AMD EPYC), summing to 25 s.", "Together these used 53 vCPU-minutes."]}}